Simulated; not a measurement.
{"formula": "MgRu2O6", "space_group": "P4_2/mnm", "property": "band gap", "method": {"name": "HSE06, without phonons or spin–orbit coupling", "program": "dft", "known_error": "In our one test on a magnet of a 4d or 5d metal HSE06's gap was about 2 eV wider than the measured one, and in 44 magnetic insulators of 3d metals it missed by 0.7 eV on average."}, "notes": ["The remaining notes are on the crystal's structure and ground state.", "r²SCAN can choose the wrong magnetic order, or give one to a crystal that really has none."], "caution": "Some of these results are doubtful; see the notes after them.", "values": {"band_gap_eV": 1.34, "gap_type": "indirect", "valence_top_at": "M", "conduction_bottom_at": "Γ", "least_direct_gap_eV": 1.45, "least_direct_gap_at": "A"}, "structure": {"cell": {"a": 4.603, "c": 9.025}, "sites": [["Mg", "2a", 0, 0, 0], ["Ru", "4e", 0, 0, 0.3291], ["O", "4f", 0.3176, 0.3176, 0], ["O", "8j", 0.2986, 0.2986, 0.3253]], "relaxed_in": "r²SCAN", "starting_structure": "a calculated one from the Open Quantum Materials Database"}, "ground_state": {"method": "r²SCAN", "program": "dft", "energy_above_hull_meV_per_atom": 0, "band_gap_eV": 0.23, "magnetic_order": "antiferromagnetic"}, "notes_on_the_results": {"notes": ["HSE06 can hold up moments and open a false gap in a compound of a 4d or 5d metal that is really a metal, as many ruthenates and molybdates are.", "The remaining notes are on the crystal's structure and ground state.", "The ground state leaves out spin–orbit coupling, which is strong on Ru, and can change or remove the moments, and with them the order and any gap."]}, "run_times": {"this_property": ["HSE06 single point with band energies (18 atoms, 75 k-points, bands at 3 k-points, spin-polarised): 84 s on 16 vCPUs (AMD EPYC)."]}}